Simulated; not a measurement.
{"formula": "YRh3Ga2", "space_group": "P6/mmm", "property": "relaxed structure and formation energy", "method": {"name": "r²SCAN", "program": "dft", "known_error": "On alloys and other crystals with few anions or none in our tests, it missed measured formation enthalpies by 0.05 eV per atom and volumes by 1.5% on average. Its competing phases and elements may have used one too. Put on one zero, their energies agreed within 0.13 meV per atom in nine of ten, but about one magnetic run in fifty ended in another state."}, "notes": ["A learned potential took the relaxation's first steps, and DFT finished it. No distortion of lower symmetry was looked for, except any that an order of spins or orbitals brings, so the crystal may be unstable against one.", "The hull is built from a list of measured and predicted phases of these elements, in the same method. Most of those were relaxed by a learned potential and then loosely by DFT, which in a few left the potential's cell as it was.", "In our tests the cohesive energies of 22 transition metals missed by 0.4 eV per atom on average, and a compound carries its elements' errors in proportion.", "The states at the Fermi level are averaged over about 0.1 eV.", "The formation energy is relative to hcp Y (ferromagnetic in r²SCAN, unlike the real metal; the moments lower it by about 40 meV per atom), fcc Rh and α-Ga.", "Our list of phases has no other structure of this formula, so none was compared."], "values": {"formation_energy_eV_per_atom": -0.832, "energy_above_hull_meV_per_atom": 16, "cohesive_energy_eV_per_atom": 5.19, "band_gap_eV": 0.0, "states_at_fermi_level_per_eV_per_atom": 0.51, "unenhanced_sommerfeld_coefficient_mJ_per_K2_per_mol_of_atoms": 1.19, "density_g_per_cm3": 8.83, "volume_Å3_per_atom": 16.84, "magnetic_order": "none", "dimensions_of_bonding": 3, "is_polar": false, "nearest_neighbours_Å": {"Rh–Ga": 2.48, "Y–Ga": 3.21}, "neighbours": {"Y": "6 Ga at 3.21 Å, 12 Rh at 3.36 Å and 2 Y at 3.77 Å", "Rh": "4 Ga at 2.48 Å, 4 Rh at 2.78 Å and 4 Y at 3.36 Å", "Ga": "6 Rh at 2.48 Å, 3 Y at 3.21 Å and 3 Ga at 3.21 Å"}, "lowest_mixture_of_other_formulas": [{"formula": "Y2Rh5Ga3", "space_group": "R-3m", "share_of_atoms": 0.833, "formation_energy_eV_per_atom": -0.872, "structure_is_by_analogy": true}, {"formula": "RhGa", "space_group": "Pm-3m", "share_of_atoms": 0.167, "formation_energy_eV_per_atom": -0.727, "structure_is_from": "the Materials Project"}], "energy_above_that_mixture_meV_per_atom": 16}, "structure": {"cell": {"a": 5.561, "c": 3.772}, "sites": [["Y", "1a", 0, 0, 0], ["Rh", "3g", 0.5, 0, 0.5], ["Ga", "2c", "1/3", "2/3", 0]], "relaxed_in": "r²SCAN", "before_relaxation": {"source": "a calculated one from the Alexandria database", "space_group": "P6/mmm", "cell": {"a": 5.598, "c": 3.822}, "sites": [["Y", "1a", 0, 0, 0], ["Rh", "3g", 0.5, 0, 0.5], ["Ga", "2c", "1/3", "2/3", 0]]}}, "notes_on_the_results": {"notes": ["The relaxed crystal is itself among the listed phases, one built by analogy with a form of YCo₃Ga₂.", "No lower state came from starting with parallel or opposed spins."]}, "run_times": {"relaxation_and_ground_state": ["The learned potential PET-MAD, first guess at the structure, which DFT may not use (6 atoms): 20 s on 4 vCPUs (AMD EPYC).", "r²SCAN single point, 9 runs: from 6 s (6 atoms, 490 k-points, light settings) to 19 s (12 atoms, 245 k-points, spin-polarised, light settings) on 4 vCPUs (AMD EPYC), summing to 1.9 min.", "r²SCAN single point, 3 runs (12 atoms, spin-polarised, light settings): from 11 s (245 k-points) to 26 s (240 k-points) on 16 vCPUs (AMD EPYC), summing to 59 s.", "r²SCAN relaxation (6 atoms, 490 k-points, 4 steps): 8 s on 4 vCPUs (AMD EPYC).", "r²SCAN relaxation (6 atoms, 1,053 k-points, 4 steps): 8 s on 16 vCPUs (AMD EPYC).", "r²SCAN single point with band energies (6 atoms, 539 k-points, bands at 185 k-points): 12 s on 4 vCPUs (AMD EPYC).", "Together these used 28 vCPU-minutes."]}}